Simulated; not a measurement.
{"series": "Rh(acac)* → Rh* + acac* (acac is acetylacetonate, C5H7O2), on the clean faces of conductors", "what_changes": "the face", "about": "These values are gathered from the members' own records, and the series may have further members that aren't given here. A pair of members is compared in the methods that have both. The methods disagree on it if two put it in opposite orders, each by more than any stated margin, and it's otherwise too close to tell if one is within that margin. Signs are counted likewise. A percentage is null where the mean size is within the margin. Agreement between methods doesn't show that they're right.", "quantities": [{"quantity": "the reaction's energy, in eV", "methods_and_checks": ["Plane-wave PAW DFT. rev-vdW-DF2 made the structures and vibrations, from starts that learned potentials proposed, and r²SCAN+rVV10, optB88-vdW and RPBE are single points on those structures. optB88-vdW is close kin to rev-vdW-DF2, so their agreement shows little, and RPBE has no dispersion, so it binds large fragments too weakly. A star marks what is adsorbed. Each fragment is alone in its cell on a clean face, where a film that grows is crowded and rough. Energies are electronic, with no zero-point energy unless they say so. Against 9 binding energies of H, O and small molecules on Ru, Rh and Ir, derived from measurements, the mean absolute error was 0.33 eV (29% of the mean size) in rev-vdW-DF2, 0.49 (43%) in r²SCAN+rVV10, 0.33 (29%) in optB88-vdW and 0.29 (25%) in RPBE. In rev-vdW-DF2, all of them were too strong. RPBE's error is mostly that of NH₃ and two alkanes, which it binds too weakly or not at all. In rev-vdW-DF2, 7 differences between them of over 0.2 eV (0.61 on average) were 25% off, and 100% had the right sign. So rev-vdW-DF2 missed our pass mark (0.2 eV and 25%, with differences under 50% off and 85% right in sign). Trends between faces are barely tested. No measured case had a halogen, a precursor or a large ligand, or was on Mo or a compound. In all 26 whole reactions that were checked against tabulated enthalpies (of metal halides, carbonyls and RuO₄), all four methods put the way from the gaseous precursor to the film too far uphill, by a mean 1.6 to 1.9 eV a molecule (47% to 57% of the mean size). Their spread doesn't show this error, and how it's shared among the steps is unknown."], "members": [{"member": "MnP-type RhSi(011)", "rev-vdW-DF2": 0.78, "r²SCAN+rVV10": 0.84, "optB88-vdW": 0.85, "RPBE": 0.99}, {"member": "Rh(100)", "rev-vdW-DF2": 0.09, "r²SCAN+rVV10": 0.14, "optB88-vdW": 0.07, "RPBE": -0.04}, {"member": "Rh(111)", "rev-vdW-DF2": 0.14, "r²SCAN+rVV10": 0.08, "optB88-vdW": 0.23, "RPBE": 0.51}, {"member": "Rh(211)", "rev-vdW-DF2": 0.02, "r²SCAN+rVV10": 0.03, "optB88-vdW": 0.01, "RPBE": -0.06}, {"member": "RhAl(110)", "rev-vdW-DF2": 0.26, "r²SCAN+rVV10": 0.33, "optB88-vdW": 0.3, "RPBE": 0.25}], "agreement": {"margin": 0.05, "all methods but RPBE": {"on_each_member's_sign": {"agree": 4, "disagree": 0, "too_close_to_tell": 1}, "on_each_pair's_order": {"agree": 8, "disagree": 1, "too_close_to_tell": 1}}, "all methods": {"on_each_member's_sign": {"agree": 3, "disagree": 0, "too_close_to_tell": 2}, "on_each_pair's_order": {"agree": 6, "disagree": 2, "too_close_to_tell": 2}}, "r²SCAN+rVV10 against rev-vdW-DF2": {"on_each_member's_sign": {"agree": 4, "disagree": 0, "too_close_to_tell": 1}, "on_each_pair's_order": {"agree": 8, "disagree": 0, "too_close_to_tell": 2}, "mean_difference": 0.026, "mean_absolute_difference_as_percent_of_the_mean_size": 19.4, "mean_absolute_difference_in_changes_between_members_as_percent_of_their_mean_size": 18.3}, "optB88-vdW against rev-vdW-DF2": {"on_each_member's_sign": {"agree": 4, "disagree": 0, "too_close_to_tell": 1}, "on_each_pair's_order": {"agree": 9, "disagree": 0, "too_close_to_tell": 1}, "mean_difference": 0.034, "mean_absolute_difference_as_percent_of_the_mean_size": 17.8, "mean_absolute_difference_in_changes_between_members_as_percent_of_their_mean_size": 17.8}, "RPBE against rev-vdW-DF2": {"on_each_member's_sign": {"agree": 3, "disagree": 0, "too_close_to_tell": 2}, "on_each_pair's_order": {"agree": 7, "disagree": 1, "too_close_to_tell": 2}, "mean_difference": 0.072, "mean_absolute_difference_as_percent_of_the_mean_size": 62.0, "mean_absolute_difference_in_changes_between_members_as_percent_of_their_mean_size": 76.3}}}, {"quantity": "the barrier, as the rise from the reactants to the highest of them, the top and the products, in eV", "methods_and_checks": ["Plane-wave PAW DFT. rev-vdW-DF2 made the structures and vibrations, from starts that learned potentials proposed, and r²SCAN+rVV10, optB88-vdW and RPBE are single points on those structures. optB88-vdW is close kin to rev-vdW-DF2, so their agreement shows little, and RPBE has no dispersion, so it binds large fragments too weakly. A star marks what is adsorbed. Each fragment is alone in its cell on a clean face, where a film that grows is crowded and rough. Energies are electronic, with no zero-point energy unless they say so. Against 15 barriers of small molecules on Ru, Rh, Ir and NiAl, derived from measurements (three are those of functionals that match molecular beams, one of them RPBE), the mean absolute error was 0.41 eV (46% of the mean size) in rev-vdW-DF2, 0.50 (55%) in r²SCAN+rVV10, 0.35 (39%) in optB88-vdW and 0.16 (18%) in RPBE. On average rev-vdW-DF2 put the 7 from the gas 0.56 eV (77%) too low, the 5 splittings on the surface 0.29 eV (31%) too low and the 3 recombinations 0.28 eV (22%) too high. In rev-vdW-DF2, 29 differences between them of over 0.2 eV (0.87 on average) were 58% off, and 86% had the right sign. So rev-vdW-DF2 missed our pass mark (0.2 eV and 25%, with differences under 50% off and 85% right in sign). RPBE met it. Trends between faces are barely tested. No measured case had a halogen, a precursor or a large ligand, or was on Mo or a silicide. In all 26 whole reactions that were checked against tabulated enthalpies (of metal halides, carbonyls and RuO₄), all four methods put the way from the gaseous precursor to the film too far uphill, by a mean 1.6 to 1.9 eV a molecule (47% to 57% of the mean size). Their spread doesn't show this error, and how it's shared among the steps is unknown."], "members": [{"member": "MnP-type RhSi(011)", "note": "The saddle's mode hardly changes the reacting Rh–C distance, so it's mainly another motion, such as a turn, a slide or an approach to the slab.", "rev-vdW-DF2": 1.26, "r²SCAN+rVV10": 1.35, "optB88-vdW": 1.23, "RPBE": 0.99}, {"member": "Rh(100)", "rev-vdW-DF2": 0.86, "r²SCAN+rVV10": 0.87, "optB88-vdW": 0.84, "RPBE": 0.85}, {"member": "Rh(111)", "note": "On a rigid slab the saddle has no imaginary mode, so its lowest one is left out of the rates.", "r²SCAN+rVV10": 0.44, "optB88-vdW": 0.59, "RPBE": 0.86}, {"member": "Rh(211)", "rev-vdW-DF2": 0.54, "optB88-vdW": 0.52, "RPBE": 0.63}, {"member": "RhAl(110)", "rev-vdW-DF2": 1.08, "r²SCAN+rVV10": 1.2, "optB88-vdW": 1.03, "RPBE": 0.68}]}]}